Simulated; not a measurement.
{"formula": "Zr4GaGe7", "space_group": "I-4m2", "property": "plasma frequency and Fermi velocity", "method": {"name": "r²SCAN", "program": "The DFT code and BoltzTraP2 26.3.1", "known_error": "In our tests on 28 metals, its plasma frequencies missed the measured ones by 13% in the median and were mostly too high, most of all in the magnets Fe and FeSn, at 1.7 and 2.6 times the measured."}, "notes": ["BoltzTraP2 interpolated the bands from 572 irreducible k-points. The sums over the Fermi surface are at 300 K, without spin–orbit coupling. The plasma frequency is Drude's, unscreened. All electrons are taken to have one mean free path λ, which isn't calculated. Correlations that make electrons heavier are left out."], "structure": {"cell": {"a": 3.796, "c": 30.21}, "sites": [["Zr", "4e", 0, 0, 0.1778], ["Zr", "4f", 0, 0.5, 0.0736], ["Ga", "2a", 0, 0, 0], ["Ge", "2b", 0, 0, 0.5], ["Ge", "2c", 0, 0.5, 0.25], ["Ge", "2d", 0, 0.5, 0.75], ["Ge", "4e", 0, 0, 0.3471], ["Ge", "4f", 0, 0.5, 0.5934]], "relaxed_in": "r²SCAN", "starting_structure": "a calculated one, made by putting other elements into a structure from the Materials Project or the Crystallography Open Database and relaxing it with the learned potential PET-OMat"}, "values": {"plasma_frequency_eV": 2.87, "rms_fermi_velocity_1e5_m_per_s": 5.49, "resistivity_times_mean_free_path_1e-16_ohm_m2": 35.1, "lowest_plasma_frequency_eV": 1.92, "highest_plasma_frequency_eV": 3.24, "resistivity_times_mean_free_path_along_best_axis_1e-16_ohm_m2": 27.9, "resistivity_times_mean_free_path_along_worst_axis_1e-16_ohm_m2": 72.0}, "ground_state": {"method": "r²SCAN", "program": "dft", "energy_above_hull_meV_per_atom": 0, "magnetic_order": "none"}, "notes_on_the_results": {"notes": ["The plasma frequency is 3.24 eV in the ab plane and 1.92 along c, with a root mean square of 2.87. On their own k-mesh, these sums have 0.19 states per eV and atom at the Fermi level.", "The resistivity times λ is 27.9 × 10⁻¹⁶ Ω m² in the ab plane and 72.0 along c, with a harmonic mean of 35.1."]}, "run_times": {"this_property": ["r²SCAN single point with band energies (12 atoms, 256 k-points, bands at 45 k-points): 32 s on 4 vCPUs (AMD EPYC).", "r²SCAN single point with band energies, 6 runs (12 atoms, 256 k-points): from 15 s (bands at 119 k-points) to 40 s (bands at 320 k-points) on 16 vCPUs (AMD EPYC), summing to 3.2 min.", "BoltzTraP2, band interpolation and Boltzmann transport, 4 runs (12 atoms): from 3 s (4 bands, 45 irreducible k-points) to 4 s (5 bands, 572 irreducible k-points) on 4 vCPUs (Intel Xeon), summing to 13 s.", "Together these used 55 vCPU-minutes."]}}